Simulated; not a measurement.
{"formula": "Ca2MgNi2", "space_group": "Immm", "property": "surface energy and work function", "of": {"face": "(0 1 1)", "termination": "half a plane of Mg, with CaNi at 1.41 Å beneath it as cut"}, "method": {"name": "r²SCAN on a slab", "program": "dft", "known_error": "In our r²SCAN tests, work functions were 0.2 eV too low on average and up to 0.7 (37 faces of 16 crystals), and five elements' mean surface energies within 21% of measurement; compounds' are untested."}, "notes": ["The slab has no spin, so any moment that Ni would take up at the face is left out.", "The surface stress is rough: in our test on one face of a metal, it went from 0.8 to 1.9 N/m with the mesh and the thickness.", "The cut leaves half of one plane on each side, and a face that ends in a whole plane can have very different values.", "The cut breaks 18.2 Ca–Mg (3.34 to 3.37 Å), 9.1 Ca–Ca (3.61 Å), 9.1 Ca–Ni (3.12 Å) and 9.1 Mg–Ni (2.66 Å) bonds per nm², for the two new faces together.", "The slab is bare and stoichiometric. A learned potential (PET-OMat) chose its cut and starting positions, from which r²SCAN relaxed it. A reconstruction may have been missed, and no other thickness was tried."], "structure": {"cell": {"a": 4.168, "b": 5.65, "c": 8.873}, "sites": [["Ca", "4i", 0, 0, 0.2982], ["Mg", "2b", 0, 0.5, 0.5], ["Ni", "4g", 0, 0.2927, 0]], "relaxed_in": "r²SCAN", "starting_structure": "a calculated one from the Open Quantum Materials Database", "slab": {"atoms": 30, "thickness_A": 14.3, "surface_cell": {"a": 4.17, "b": 10.52, "gamma": 90.0}}}, "values": {"surface_energy_J_per_m2": 0.87, "work_function_eV": 3.18, "tensile_surface_stress_averaged_over_directions_N_per_m": 0.7, "outer_atoms_move_out_from_slab_middle_A": {"Mg": -0.02}}, "ground_state": {"method": "r²SCAN", "program": "dft", "energy_above_hull_meV_per_atom": 39, "magnetic_order": "none"}, "notes_on_the_results": {"notes": ["Another cut of this face gives 0.9 J/m², as the mean of its two sides."]}, "run_times": {"this_property": ["The learned potential PET-OMat, first guess at the structure, which DFT may not use (5 atoms): 10 s on 4 vCPUs (AMD EPYC).", "The learned potential PET-OMat, screening and relaxations of candidate slabs, 3 runs (at most 112 atoms): from 55 s (1 face) to 2.9 min (13 faces) on 16 vCPUs (Intel Xeon), summing to 4.9 min.", "r²SCAN relaxation in a fixed cell, 5 runs (cell with vacuum): from 16 s (20 atoms, 63 k-points, 3 steps) to 2.4 min (40 atoms, 28 k-points, 5 steps) on 16 vCPUs, summing to 4.7 min.", "r²SCAN single point, 8 runs: from 26 s (15 atoms, 169 k-points, cell with vacuum) to 1.8 min (40 atoms, 60 k-points, cell with vacuum) on 16 vCPUs, summing to 7.0 min.", "r²SCAN single point, 2 runs (5 atoms): 22 s (1,800 k-points) and 44 s (1,950 k-points) on 4 vCPUs (AMD EPYC).", "Together these used 4.5 vCPU-hours.", "These runs were for 5 cuts of its faces together."]}}